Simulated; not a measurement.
{"formula": "Cu2SiTe3", "space_group": "Cc", "property": "point defect", "of": {"defect": "interstitial Te"}, "method": {"name": "HSE06 supercell at one k-point, with the atoms held where r²SCAN+rVV10 left them after a search in PBEsol, and corrected for its size", "program": "VASP 6.6.1, with our DFT code for the band gap and the permittivities, our DFT code for the step to the valence-band top, and pydefect 0.10.1 for the correction", "known_error": "This sort of defect wasn't checked systematically, but donors' levels deeper than 0.1 eV were 0.3 eV from measured ones on average, and anion vacancies' 0.5 eV. Any check of this hybrid's levels against measurement, here or in the notes, used r²SCAN's step from the supercell's highest filled level to the valence-band top. None was repeated with the hybrid's own step, which is used here. That step is calculated in our DFT code, and is taken to be the same in VASP."}, "notes": ["Charges from 0 to −2 were calculated, in a supercell of 48 atoms whose images lie 11.0 Å apart. There, at one mean-value k-point, away from Γ, VASP relaxed nine defect structures with PBEsol, and then, with r²SCAN+rVV10, the best at each charge that the defect held. A relaxation stops, often at its first step in the second functional, once it is predicted to gain under 4 meV more in the first or 8 meV in the second, and that gain is counted. One that runs out of steps may have up to 50 meV left. The size correction (after Kumagai and Oba) uses a static permittivity of 11.8 to 14.0 by axis, from our DFT code's perturbation theory with r²SCAN. That functional gives this crystal a direct gap of only 0.52 eV, so the permittivity is a rough one, from a coarse k-mesh that avoids the points of high symmetry.", "Only its likeliest places were calculated, so a lower one may have been missed. Only the nearest neighbours are listed, so longer bonds may be left out.", "The remaining notes are on the crystal's structure and ground state.", "The ground state's two gaps alone don't show whether spin–orbit coupling has inverted the bands.", "r²SCAN+rVV10 puts Cu's and Ag's filled d levels too high, so such a compound's gap is typically 0.6 to 1.1 eV too narrow, and can close.", "With spin–orbit coupling a gap in r²SCAN+rVV10 is usually too narrow, unless the bands are inverted, so it needn't be nearer the real one than the gap without."], "caution": "The crystal's structure or ground state is in some doubt; see the notes after the results.", "structure": {"cell": {"a": 7.191, "b": 12.532, "c": 7.208, "beta": 108.97}, "sites": [["Cu", "4a", 0, 0.0851, 0], ["Cu", "4a", 0.0127, 0.2534, 0.5045], ["Si", "4a", 0.0219, 0.415, 0.0201], ["Te", "4a", 0.3799, 0.084, 0.1345], ["Te", "4a", 0.3858, 0.2481, 0.6329], ["Te", "4a", 0.391, 0.4151, 0.1265]], "relaxed_in": "r²SCAN+rVV10", "starting_structure": "a calculated one from the Materials Project"}, "values": {"host_band_gap_eV": 0.87, "stable_charges": [0, -2], "further_charges_may_be_stable": true, "transition_levels": [{"charges": "0/-2", "above_valence_band_eV": 0.73, "below_conduction_band_eV": 0.14}]}, "ground_state": {"method": "r²SCAN+rVV10", "program": "our DFT code", "energy_above_hull_meV_per_atom": 21, "magnetic_order": "none"}, "notes_on_the_results": {"notes": ["VASP then ran HSE06 on two of the defect's structures and on the perfect cell, with the atoms held. Those are the states that were stable in r²SCAN or might become so, and the hybrid hasn't tested any other charge. The valence-band top is the perfect cell's highest level, moved by HSE06's own step from its k-point to the true top, and the gap of 0.9 eV is HSE06's by our DFT code. These values leave out spin–orbit coupling, which narrows the ground state's gap by 0.15 eV. The step from the perfect cell's highest filled level to the valence-band top is 0.11 eV, by two HSE06 runs in our DFT code on r²SCAN+rVV10's structures: the perfect supercell at its one k-point, and the crystal's own cell on a k-mesh. Having only one k-point shifts that level, usually downwards through the exact exchange, and counting the step from it cancels that error.", "As the Fermi level rises through the gap, the defect's charge goes from 0 to −2. (0/−2) lies 0.73 eV above the valence-band top and 0.14 eV below the conduction-band bottom. It takes more than one electron at once, and there the charge −1 lies at most 0.14 eV higher (which is what a free electron adds to the charge of 0), so the size of any negative U isn't known. No positive state was found to be stable in the gap.", "Counting from the valence-band top, the study from r²SCAN+rVV10's energies, in the same gap, has (0/−2) at 0.76 eV.", "At a charge of −2, it has 1 Si at 2.48 Å and 2 Cu at 2.58 Å, and one Te atom has moved 1.5 Å away from it. At a charge of 0, it has 1 Si at 2.48 Å, 1 Te at 2.70 Å and 2 Cu at 2.81 to 2.90 Å, and one Te atom has moved 1.1 Å away from it.", "At a charge of −2 at least one starting structure didn't settle, or rearranged the whole cell, and is left out. No run was made at a positive charge, since the search stops where PBEsol shows no level of the defect's own for more holes, so such a state isn't ruled out. That near the conduction-band bottom, and at so high a charge, (0/−2) may not lie in the gap at all, given the error of the correction for the cell's size.", "The remaining notes are on the crystal's structure and ground state.", "Only estimates put some other structures of this formula higher, so one may still be lower. They rest on stored DFT results in our DFT code's r²SCAN, shifted by a fit to the scale of our DFT code's r²SCAN+rVV10. Only the shift depends on structures that a learned potential relaxed."]}, "run_times": {"this_property": ["Our DFT code, r²SCAN single point (12 atoms, 36 k-points): 15 s on 4 vCPUs (Intel Xeon 6975P-C).", "Our DFT code, r²SCAN single point (12 atoms, 135 k-points): 18 s on 16 vCPUs (AMD EPYC).", "Our DFT code, r²SCAN single point with band energies (12 atoms, 80 k-points, bands at 146 k-points): 3 s on one H100 GPU.", "Our DFT code, r²SCAN single point with band energies (12 atoms, 80 k-points, bands at 37 k-points): 42 s on 4 vCPUs (Intel Xeon Platinum 8488C).", "Our DFT code, r²SCAN single point with band energies (12 atoms, 80 k-points, bands at 15 k-points): 9 s on 16 vCPUs (AMD EPYC).", "Our DFT code, HSE06 single point with band energies (12 atoms, 60 k-points, bands at 4 k-points): 4.3 min on 16 vCPUs (AMD EPYC).", "Our DFT code, HSE06 single point (12 atoms, 60 k-points): 3.3 min on 16 vCPUs (AMD EPYC).", "Our DFT code, r²SCAN single point with band energies (12 atoms, 4×4×4 k-mesh, bands at 4 k-points): 17 s on 4 vCPUs (Intel Xeon 6975P-C).", "Our DFT code, r²SCAN DFPT permittivity and Born charges with their ground state (12 atoms, 3×3×3 k-mesh): 14 min on 4 vCPUs (Intel Xeon 6975P-C).", "Our DFT code, r²SCAN DFPT Γ-point phonons with their ground state (12 atoms, 3×3×3 k-mesh): 40 min on 16 vCPUs (Intel Xeon).", "pydefect, finite-size charge corrections, 6 runs: 2 to 5 s each on 4 vCPUs, summing to 15 s.", "Our DFT code, HSE06 single point of the perfect supercell for the step to the valence-band top (48 atoms, 1 k-point): 35 s on 16 vCPUs (Intel Xeon).", "Our DFT code, HSE06 single point with band edges for the step to the valence-band top (12 atoms, 80 k-points): 89 s on 16 vCPUs (Intel Xeon).", "Its runs, timed or not, include those on the perfect crystal, and the semilocal search for the defect's structures."]}}